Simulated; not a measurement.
{"formula": "Ag2Br2Cl", "space_group": "C2/m", "property": "band gap", "method": {"name": "HSE06, without phonons or spin–orbit coupling", "program": "dft", "known_error": "In our tests HSE06 closed several narrow gaps, of up to 0.3 eV, and an optical one of 0.75 eV. A zero can also be false where the real crystal has a lower symmetry."}, "notes": ["The calculation keeps the crystal's symmetry, so it could miss a gap that needs orbitals or charges to order, or atoms to pair."], "caution": "The crystal's structure or ground state is in some doubt; see the notes after the results.", "values": {"band_gap_eV": 0.0}, "structure": {"cell": {"a": 13.172, "b": 5.45, "c": 7.828, "beta": 117.16}, "sites": [["Ag", "4i", 0.0018, 0, 0.2332], ["Ag", "4i", 0.3318, 0, 0.4037], ["Br", "4i", 0.1694, 0, 0.591], ["Br", "4i", 0.4974, 0, 0.2432], ["Cl", "4i", 0.1631, 0, 0.0877]], "relaxed_in": "r²SCAN+rVV10", "starting_structure": "a calculated one from the Alexandria database"}, "ground_state": {"method": "r²SCAN+rVV10", "program": "dft", "energy_above_hull_meV_per_atom": 8, "band_gap_eV": 0.0, "magnetic_order": "none"}, "notes_on_the_results": {"notes": ["The remaining notes are on the crystal's structure and ground state.", "By the formula's charges, there are holes on its Ag or its anions, which r²SCAN+rVV10 may spread too far. So the real crystal may have moments or a gap, as most other salts with such holes do in our calculations."]}, "run_times": {"this_property": ["HSE06 single point with band energies (10 atoms, 60 k-points, bands at 7 k-points): 18 s on 16 vCPUs (AMD EPYC).", "HSE06 single point (10 atoms, 60 k-points): 13 s on 16 vCPUs (AMD EPYC).", "Together these used 8.3 vCPU-minutes."]}}